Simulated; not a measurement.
{"material": "amorphous SiO₂/largely crystalline HfO₂ with an oxide layer of 75% La and 25% Lu", "family": "dipole layers between amorphous silica and largely crystalline hafnia", "design": {"dopant": "Lu", "codopant": "La", "share": 75}, "added_cations_1e14_per_cm2": {"La": 5.44, "Lu": 1.81}, "method": "Learned potentials made this structure. NEP89 quenched the two films, and PET-MAD relaxed them, and then, with every mass set to 25 u, melted the middle of the stack at 5000 K, held it at 3200 K for 4.5 ps, cooled it to 1400 K in 9 ps and then to 100 K, and relaxed it. r²SCAN at 500 eV (PAW, Γ point, dipole correction) then relaxed it for up to 12 steps, towards 0.12 eV/Å. Atoms tagged 0 stayed where the potentials put them, and those tagged 2 moved as one body. The undoped stacks' and crystalline oxides' values were calculated beforehand in the DFT code, with the same PAW files. A threshold shift is the vacuum step of a blank, which is the same stack with a layer of HfO₂, less this stack's.", "check_against_measurements": "This method missed its check: for six elements, differences between mean shifts were 0.32 V off, where 0.25 was allowed and predicting no change gives 0.44. That supports a large change's direction, and not its size. The other quantities are unchecked. No measured shift was compared for Lu.", "limits": "There is no silicon channel, gate metal or fixed charge, and the layer was put at the interface by hand. The potentials have no explicit long-range electrostatics. PET-MAD's energies favour large dipoles more than r²SCAN's do, so it probably exaggerates differences between layers. The slab's free faces can set its gap. The melt's height is fixed by an assumed volume for each oxide, which the added thickness mostly repeats.", "note": "This is one small glass. Its step scatters from glass to glass by 0.6 to 1.2 V, depending on the layer, so only the mean of many is a prediction. A state's shares are as the DFT code divides it among the atoms, and another division would give other shares.", "zero_of_the_shifts": "The blank only adds HfO₂ to HfO₂, which should shift nothing, yet its vacuum step lies 0.26 ± 0.05 V from that of the stack with no layer, for an unknown cause. So the zero of these shifts is unsure by about that much, and those from the blank were mostly more negative than the measured ones.", "threshold_shift_of_all_cells_V": {"mean": -0.518, "standard_error": 0.065, "cells": 128, "mean_from_the_stack_with_no_layer": -0.254}, "r2SCAN": {"vacuum_step_hafnia_less_silica_eV": -0.712, "slab_gap_eV": 4.24, "highest_filled_state_shares": {"O": 0.9, "Si": 0.0, "Hf": 0.02, "La": 0.03, "Lu": 0.04}, "lowest_empty_state_shares": {"O": 0.45, "Si": 0.07, "Hf": 0.07, "La": 0.41, "Lu": 0.01}, "threshold_shift_V": -0.653, "largest_force_left_eV_per_angstrom": 0.099, "dopants": {"La": {"effective_coordination_number": 4.6, "oxygen_bond_angstrom": 2.39, "share_of_its_oxygens_on_Si": 0.42, "share_of_its_oxygens_on_Hf": 0.54}, "Lu": {"effective_coordination_number": 5.07, "oxygen_bond_angstrom": 2.198, "share_of_its_oxygens_on_Si": 0.33, "share_of_its_oxygens_on_Hf": 0.44}}, "Si_O_Si_bridges": 43, "oxygens_on_one_Si": 10, "O_O_bonds": 0}, "structure_from_the_learned_potentials": {"cell_angstrom": [10.5, 10.5, 30.0], "elements": "O O O O O Si Si O Si Si Si Si O O O O O O Si O O O Si O Si Si O Si Si O O O O O O Si O O O O Si O O O O Si Si Si O O O Si Si Si O O O O O O O Si O O O Si O O Si Si O O Hf O O O Hf Hf O O O O Hf O O Hf O O Hf O Hf O O O Hf O O O O O Hf Hf O O O O O O O Hf O O O O O O O Hf Hf Hf Hf O O O O O Hf O O Hf Hf O O Hf Hf O O Hf Hf O Hf Hf O O La O O La La O O Lu O O La O O O La O La O Lu O", "tags": "00011101110100101100001110110011101000110001010010101100001001111000111112211211212111211122221112222112222221121112112221112222221211211211122111111111111111111111", "positions_angstrom": [[0.65, 7.372, 8.892], [7.923, 1.244, 9.121], [8.606, 9.774, 6.108], [9.423, 0.943, 15.201], [2.881, 0.18, 11.349], [7.934, 6.634, 10.248], [7.054, 9.508, 6.551], [6.625, 6.636, 11.271], [8.152, 2.82, 9.444], [6.021, 6.049, 12.689], [3.577, 5.791, 7.483], [3.378, 0.01, 12.917], [9.646, 9.429, 8.416], [1.666, 3.479, 5.556], [8.811, 7.972, 10.398], [0.365, 2.667, 7.654], [1.369, 0.531, 16.253], [2.634, 4.08, 13.177], [6.63, 6.561, 7.286], [2.725, 1.775, 7.178], [2.504, 6.864, 6.884], [7.392, 6.573, 8.731], [1.916, 2.615, 13.257], [1.231, 1.973, 11.868], [5.611, 3.595, 11.229], [6.426, 0.661, 8.858], [5.605, 0.385, 10.193], [10.142, 4.342, 11.026], [10.016, 9.482, 6.848], [9.395, 3.806, 5.784], [9.502, 2.991, 10.31], [9.003, 5.447, 10.568], [5.008, 10.234, 12.667], [0.58, 0.2, 6.665], [5.425, 2.148, 12.009], [1.262, 1.297, 7.668], [8.175, 3.65, 8.097], [7.003, 2.709, 5.857], [6.756, 3.365, 10.145], [4.25, 4.35, 10.796], [0.353, 3.848, 6.508], [1.536, 0.612, 9.096], [5.041, 6.431, 7.575], [7.31, 2.918, 14.849], [3.737, 4.37, 6.737], [3.504, 5.203, 14.08], [5.783, 1.675, 6.166], [3.136, 2.977, 6.172], [6.245, 4.412, 12.496], [4.432, 2.27, 5.439], [3.192, 1.571, 13.53], [7.929, 3.869, 6.51], [2.731, 4.298, 10.06], [2.044, 1.306, 10.517], [6.676, 9.743, 8.124], [6.801, 7.912, 6.381], [5.627, 1.62, 7.801], [6.175, 0.134, 5.725], [4.414, 6.204, 13.06], [0.434, 5.36, 7.124], [0.163, 8.031, 6.431], [10.205, 8.543, 9.674], [0.283, 9.372, 10.918], [2.731, 2.663, 9.891], [0.919, 2.554, 14.53], [0.928, 6.899, 7.337], [2.892, 5.455, 8.915], [7.207, 5.324, 6.399], [6.018, 0.597, 11.727], [0.284, 1.605, 15.772], [1.213, 4.624, 10.592], [10.093, 4.204, 12.603], [10.216, 2.53, 18.997], [1.528, 0.166, 22.548], [10.273, 8.271, 24.558], [9.676, 5.901, 15.722], [6.2, 8.51, 18.072], [3.276, 1.582, 23.031], [8.82, 6.18, 18.657], [2.566, 5.997, 15.101], [6.777, 0.213, 24.503], [0.014, 9.396, 20.159], [10.274, 6.831, 23.034], [1.527, 1.602, 18.945], [3.183, 7.009, 20.958], [8.275, 5.412, 20.369], [5.024, 7.946, 22.744], [10.272, 8.374, 17.12], [1.598, 0.206, 20.415], [4.856, 2.168, 19.26], [5.025, 9.419, 24.133], [8.536, 5.417, 22.548], [3.275, 0.213, 24.504], [8.522, 7.943, 22.746], [3.084, 3.03, 19.15], [5.35, 8.604, 20.006], [6.888, 2.932, 17.421], [6.771, 8.272, 24.561], [5.024, 2.697, 22.741], [6.776, 5.462, 24.503], [5.025, 4.168, 24.132], [1.68, 5.772, 20.376], [1.37, 6.835, 18.661], [10.278, 5.462, 24.508], [3.275, 5.464, 24.506], [3.276, 8.273, 24.559], [8.536, 0.166, 22.548], [1.527, 5.416, 22.549], [10.277, 0.211, 24.506], [8.748, 7.743, 15.934], [8.701, 3.501, 19.952], [8.525, 2.694, 22.746], [5.031, 6.633, 18.411], [8.147, 8.818, 19.277], [4.587, 8.753, 16.75], [1.524, 7.944, 22.748], [2.992, 9.843, 19.26], [9.972, 7.768, 19.015], [3.273, 6.833, 23.033], [6.772, 6.833, 23.034], [1.525, 9.418, 24.134], [7.439, 9.369, 16.453], [3.229, 1.334, 20.96], [8.617, 1.189, 18.704], [5.03, 0.17, 22.548], [10.277, 3.022, 24.555], [8.525, 9.417, 24.133], [6.773, 3.023, 24.557], [1.528, 2.694, 22.744], [1.527, 4.168, 24.133], [8.616, 10.456, 20.332], [3.277, 3.022, 24.558], [6.862, 6.707, 20.978], [4.985, 6.283, 20.324], [6.774, 1.584, 23.032], [10.228, 6.507, 20.845], [6.849, 1.071, 20.831], [8.528, 4.168, 24.133], [4.872, 0.043, 20.104], [6.371, 4.568, 19.701], [6.829, 2.598, 19.323], [10.276, 1.581, 23.032], [5.026, 5.418, 22.547], [3.225, 3.962, 17.454], [8.581, 4.61, 14.191], [6.969, 6.961, 16.657], [6.905, 6.486, 13.931], [5.704, 4.982, 17.018], [5.631, 8.917, 14.794], [3.012, 9.445, 14.015], [5.761, 0.672, 15.225], [7.518, 1.084, 16.376], [10.249, 1.363, 20.821], [10.426, 2.766, 16.931], [9.577, 10.077, 12.796], [7.508, 0.397, 12.183], [0.984, 4.139, 19.304], [4.599, 4.312, 14.904], [2.348, 9.183, 16.982], [3.452, 4.664, 20.216], [1.201, 5.133, 16.793], [8.926, 8.496, 14.132], [5.415, 2.458, 14.25], [6.01, 0.041, 18.452]]}, "structure_after_r2SCAN": {"cell_angstrom": [10.5, 10.5, 30.0], "elements": "O O O O O Si Si O Si Si Si Si O O O O O O Si O O O Si O Si Si O Si Si O O O O O O Si O O O O Si O O O O Si Si Si O O O Si Si Si O O O O O O O Si O O O Si O O Si Si O O Hf O O O Hf Hf O O O O Hf O O Hf O O Hf O Hf O O O Hf O O O O O Hf Hf O O O O O O O Hf O O O O O O O Hf Hf Hf Hf O O O O O Hf O O Hf Hf O O Hf Hf O O Hf Hf O Hf Hf O O La O O La La O O Lu O O La O O O La O La O Lu O", "tags": "00011101110100101100001110110011101000110001010010101100001001111000111112211211212111211122221112222112222221121112112221112222221211211211122111111111111111111111", "positions_angstrom": [[0.65, 7.372, 8.892], [7.923, 1.244, 9.121], [8.606, 9.774, 6.108], [9.653, 1.076, 15.1], [2.906, 0.239, 11.285], [7.95, 6.643, 10.23], [7.054, 9.508, 6.551], [6.625, 6.683, 11.198], [8.165, 2.817, 9.438], [5.946, 6.103, 12.57], [3.577, 5.791, 7.483], [3.284, 0.116, 12.886], [9.646, 9.429, 8.416], [1.666, 3.479, 5.556], [8.849, 7.959, 10.386], [0.365, 2.667, 7.654], [1.606, 0.886, 16.224], [2.669, 4.204, 12.973], [6.63, 6.561, 7.286], [2.725, 1.775, 7.178], [2.504, 6.864, 6.884], [7.392, 6.573, 8.731], [1.987, 2.74, 13.164], [1.242, 2.014, 11.842], [5.635, 3.57, 11.196], [6.426, 0.661, 8.858], [5.636, 0.356, 10.212], [10.157, 4.349, 10.997], [10.016, 9.482, 6.848], [9.395, 3.806, 5.784], [9.52, 2.99, 10.292], [8.983, 5.435, 10.575], [4.892, 10.217, 12.701], [0.58, 0.2, 6.665], [5.556, 2.126, 12.01], [1.262, 1.297, 7.668], [8.175, 3.65, 8.097], [7.003, 2.709, 5.857], [6.78, 3.369, 10.119], [4.276, 4.284, 10.719], [0.353, 3.848, 6.508], [1.536, 0.612, 9.096], [5.041, 6.431, 7.575], [7.51, 3.125, 14.676], [3.737, 4.37, 6.737], [3.498, 5.329, 13.9], [5.783, 1.675, 6.166], [3.136, 2.977, 6.172], [6.216, 4.462, 12.428], [4.432, 2.27, 5.439], [3.272, 1.713, 13.431], [7.929, 3.869, 6.51], [2.733, 4.298, 10.046], [2.036, 1.34, 10.49], [6.676, 9.743, 8.124], [6.801, 7.912, 6.381], [5.627, 1.62, 7.801], [6.175, 0.134, 5.725], [4.342, 6.284, 12.813], [0.434, 5.36, 7.124], [0.163, 8.031, 6.431], [10.22, 8.552, 9.673], [0.295, 9.405, 10.902], [2.697, 2.68, 9.828], [1.064, 2.8, 14.474], [0.928, 6.899, 7.337], [2.892, 5.455, 8.915], [7.207, 5.324, 6.399], [5.985, 0.517, 11.774], [0.452, 1.847, 15.688], [1.203, 4.642, 10.529], [10.149, 4.227, 12.569], [10.362, 2.826, 18.876], [1.68, 0.475, 22.354], [10.424, 8.58, 24.364], [9.829, 6.111, 15.613], [6.35, 8.831, 17.897], [3.428, 1.892, 22.838], [9.019, 6.587, 18.432], [2.563, 6.153, 14.892], [6.929, 0.522, 24.309], [0.178, 9.725, 20.045], [10.426, 7.14, 22.841], [1.675, 1.91, 18.788], [3.338, 7.31, 20.771], [8.45, 5.784, 20.145], [5.176, 8.255, 22.551], [10.59, 8.66, 16.986], [1.785, 0.497, 20.205], [5.018, 2.482, 19.098], [5.177, 9.728, 23.939], [8.688, 5.726, 22.355], [3.427, 0.522, 24.311], [8.674, 8.252, 22.553], [3.235, 3.306, 19.01], [5.532, 8.938, 19.828], [6.944, 3.241, 17.223], [6.923, 8.581, 24.367], [5.176, 3.006, 22.547], [6.928, 5.771, 24.31], [5.177, 4.477, 23.938], [1.86, 6.039, 20.214], [1.557, 7.07, 18.512], [10.43, 5.771, 24.314], [3.427, 5.773, 24.312], [3.428, 8.582, 24.365], [8.688, 0.475, 22.355], [1.679, 5.725, 22.355], [10.429, 0.52, 24.312], [8.985, 7.927, 16.0], [8.854, 3.871, 19.75], [8.677, 3.003, 22.552], [5.153, 6.958, 18.232], [8.357, 9.132, 19.11], [4.875, 8.996, 16.43], [1.676, 8.253, 22.554], [3.179, 10.161, 19.069], [10.241, 8.113, 18.899], [3.425, 7.142, 22.84], [6.924, 7.142, 22.841], [1.677, 9.727, 23.94], [7.732, 9.645, 16.41], [3.383, 1.657, 20.773], [8.738, 1.52, 18.53], [5.182, 0.479, 22.354], [10.429, 3.33, 24.362], [8.677, 9.726, 23.94], [6.925, 3.332, 24.364], [1.68, 3.003, 22.551], [1.679, 4.476, 23.94], [8.756, 10.774, 20.159], [3.429, 3.331, 24.364], [7.022, 7.029, 20.782], [5.143, 6.589, 20.138], [6.926, 1.893, 22.839], [10.386, 6.82, 20.66], [7.006, 1.406, 20.637], [8.68, 4.477, 23.939], [5.029, 0.364, 19.901], [6.525, 4.917, 19.475], [6.978, 2.947, 19.133], [10.428, 1.89, 22.838], [5.178, 5.728, 22.353], [3.392, 4.254, 17.322], [8.642, 4.909, 14.071], [7.142, 7.244, 16.488], [6.775, 6.58, 13.832], [5.737, 5.282, 16.827], [6.264, 9.083, 14.597], [2.539, 9.685, 13.91], [6.032, 0.865, 15.082], [7.725, 1.363, 16.286], [10.384, 1.679, 20.644], [10.505, 3.006, 16.804], [9.711, 10.157, 12.825], [7.425, 0.131, 12.303], [1.152, 4.414, 19.156], [4.616, 4.492, 14.746], [2.599, 9.444, 16.557], [3.627, 4.952, 20.055], [1.315, 5.37, 16.69], [8.878, 8.578, 14.131], [5.574, 2.648, 14.196], [6.159, 0.357, 18.237]]}, "run_times": ["melt and quench of 2 cells with the learned potential PET-MAD, 64 runs (164 atoms): 2,238 to 6,788 s each on 4 vCPUs (AMD EPYC, Intel Xeon).", "r²SCAN relaxation, 128 runs (164 atoms): 142 to 1,430 s each on 16 vCPUs (AMD EPYC, Intel Xeon).", "HSE06 single point, 4 runs (164 atoms): 454 to 847 s each on 16 vCPUs (AMD EPYC, Intel Xeon)."]}